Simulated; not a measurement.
{"formula": "RbCl", "space_group": "Fm-3m", "property": "a first look at the phonon spectrum and its stability", "method": {"name": "harmonic phonons in a learned potential, starting from the crystal as relaxed in r²SCAN+rVV10", "program": "the learned potential PET-OMat", "settings": {"potential": "PET-OMat"}, "run_in": "PET-OMat", "by_quantity": ["standard entropy: PET-OMat, harmonic, on a structure that the potential relaxed and DFT didn't, at 298 K", "heat capacity: PET-OMat, harmonic, at constant volume, on a structure that the potential relaxed and DFT didn't, at 298 K", "highest phonon at Γ without LO–TO splitting: PET-OMat, harmonic, on a structure that the potential relaxed and DFT didn't"], "in_general": "The potential, and not DFT, relaxes the crystal. Force constants come from moving each atom in a supercell. A potential has no electric fields or spins, so the LO–TO splitting is missing. In PET-MAD, 14 of 217 non-magnetic crystals known at room temperature have imaginary modes, and nine in ten of the stable ones' entropies lie within 8% of measured ones (CRC Handbook; Robie and Hemingway, 1995). The potential gives the forces, and no DFT is run. Our own scripts relax the crystal, and find the force constants and frequencies at the calculated wavevectors. phonopy interpolates, and the scripts sum over its modes."}, "notes": ["Dispersion: every mode's frequency in cm⁻¹ along three lines from Γ, in the reciprocal axes of the conventional cell, up to the wave that doubles the primitive cell. A point with * is interpolated."], "structure": {"cell": {"a": 6.547}, "sites": [["Rb", "4a", 0, 0, 0], ["Cl", "4b", 0.5, 0.5, 0.5]], "relaxed_in": "r²SCAN+rVV10", "starting_structure": "a measured one from the Crystallography Open Database"}, "values": {"has_no_imaginary_phonon_by_a_learned_potential": true, "lowest_optical_phonon_at_Γ_(negative_if_imaginary)_by_a_learned_potential_in_cm⁻¹": 101, "highest_phonon_at_Γ_without_the_LO_shift_by_a_learned_potential_in_cm⁻¹": 101, "lowest_phonon_among_the_waves_that_double_the_cell_(negative_if_imaginary)_by_a_learned_potential_in_cm⁻¹": 42, "most_imaginary_phonon_(negative_or_0_if_there_is_none)_by_a_learned_potential_in_cm⁻¹": 0, "top_of_the_phonon_spectrum_by_a_learned_potential_in_cm⁻¹": 153, "mean_phonon_frequency_by_a_learned_potential_in_cm⁻¹": 85, "ratio_of_the_lowest_phonon_gap's_upper_edge_to_its_lower_(1_if_there_is_no_gap)_by_a_learned_potential": 1, "zero-point_energy_by_a_learned_potential_in_meV_per_atom": 15.7, "vibrational_entropy_at_298_K_by_a_learned_potential_in_J/(K·mol_of_atoms)": 49.5, "harmonic_heat_capacity_at_298_K_by_a_learned_potential_in_J/(K·mol_of_atoms)": 24.6}, "notes_on_the_results": {"notes": ["Harmonic phonons in the learned potential PET-OMat, which learned PBE, from moving each atom in a supercell at least 23 Å across. The potential itself relaxed the crystal, to 37.62 Å³ per atom, and every value here is for that structure, which DFT didn't relax. The potential has no electric fields, so a polar insulator's LO–TO splitting is missing, and the top of its spectrum may be too low.", "Stability: no mode is imaginary at the wavevectors that were calculated, and the interpolation finds none between them, though it can miss a weak instability to a uniform strain.", "At Γ the optical modes are at 101 (×3) cm⁻¹. The whole spectrum's top is 153 cm⁻¹.", "On the zone's boundary, where a wave doubles the cell, the lowest mode at each point is 42 cm⁻¹ at X and 58 cm⁻¹ at L. The softest has 78% of its kinetic energy on Rb and 22% on Cl, and moves the atoms mostly across the wavevector. Rb moves furthest.", "The spectrum has no gap wider than 6 cm⁻¹.", "The mean frequency is 85 cm⁻¹. By element it is 65 for Rb and 104 for Cl. At 298 K the root-mean-square displacement along one axis is 0.173 Å for Rb and 0.172 Å for Cl.", "The zero-point energy is 15.7 meV per atom, and the vibrational free energy, with it, is −75 meV per atom at 298 K, −259 at 600 K and −565 at 1000 K. At 298 K the entropy is 49.5 and the heat capacity at constant volume 24.6 J/(K·mol of atoms), which is 98% of 3R. These leave out anharmonicity, thermal expansion and any part of the electrons or spins.", "Along (ζ, 0, 0), ζ = 0: 0 (×3), 101 (×3); ζ = 1/4*: 21 (×2), 39, 104 (×2), 133; ζ = 1/2: 30 (×2), 71, 104 (×2), 135; ζ = 3/4*: 39 (×2), 78, 106 (×2), 120; ζ = 1: 42 (×2), 72, 107 (×2), 118.", "Along (ζ, ζ, 0), ζ = 0: as above; ζ = 1/4: 25, 37, 49, 99, 103, 151; ζ = 1/2: 48, 58, 79, 96, 108, 132; ζ = 3/4: 51, 66, 66, 103, 114, 115; ζ = 1: 42 (×2), 72, 107 (×2), 118.", "Along (ζ, ζ, ζ), ζ = 0: as above; ζ = 1/8*: 22 (×2), 30, 102 (×2), 133; ζ = 1/4*: 40 (×2), 55, 100 (×2), 153; ζ = 3/8*: 53 (×2), 82, 97 (×2), 141; ζ = 1/2: 58 (×2), 92, 96 (×2), 137."]}, "run_times": {"this_calculation": ["The learned potential PET-OMat, relaxation, and finite-displacement phonons in a supercell (256 atoms, 12 displacements): 18 s on 4 vCPUs (AMD EPYC).", "phonopy, phonon spectrum and thermal properties from given force constants (2 atoms): 2 s on 4 vCPUs (AMD EPYC).", "phonopy, phonon dispersion from given force constants (2 atoms): 2 s on 4 vCPUs (AMD EPYC).", "Together these used 88 vCPU-seconds."]}}